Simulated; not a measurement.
{"formula": "ErHPo", "space_group": "P-6m2", "property": "refractive index and optical absorption", "method": {"name": "r²SCAN by independent particles, moved to HSE06's gap, without excitons, local fields, phonons or spin–orbit coupling", "program": "our DFT code", "known_error": "We have no test with 4f electrons held in the core, and in our tests on 54 other crystals with direct gaps over 1.2 eV, it missed the refractive index measured below the gap by 3% on average."}, "notes": ["If p, d or f levels of Po form a band edge, spin–orbit coupling mixes them, which can shrink the spread between polarisations. The 4f electrons of Er are held in the core, so every transition from or to them is missing, and the real crystal can absorb light below these onsets.", "The onsets share the error of HSE06's gap. We have no test against measurement on compounds of Po or At, and in our tests on 56 of Tl, Pb or Bi, HSE06 without spin–orbit coupling missed the measured gap by 0.5 eV on average, and was usually too wide.", "The remaining notes are on the crystal's structure and ground state.", "Nearly all the compounds of Po from which the hull is built are copies of like elements' compounds, so a missing competing phase is likelier than usual.", "Er is calculated as trivalent, with its 4f electrons held in the core, so their moment and levels are left out. Its PAW file is pslibrary's, regenerated with an added f projector that was set by agreement with VASP.", "Without spin–orbit coupling, the gap in r²SCAN of a compound of Pb, Bi or Po can be far wider than the real one, as it is in PbTe and Bi₂Te₃.", "With spin–orbit coupling a gap in r²SCAN is usually too narrow, so it needn't be nearer the real one than the gap without.", "The ground state's values with spin–orbit coupling are our DFT code's without it, plus the changes that VASP finds in r²SCAN, since our DFT code can't add it with our PAW files that hold 4f electrons in the core."], "caution": "Some of these results are doubtful; see the notes after them.", "values": {"refractive_index_at_long_wavelengths": 3.2, "electronic_permittivity": 10.2, "refractive_index_at_589_nm": 3.7, "refractive_index_at_589_nm_by_polarisation": {"across c": 3.62, "along c": 3.86}, "birefringence_at_long_wavelengths": 0.216, "birefringence_at_589_nm": 0.235, "abbe_number": null, "onset_of_direct_absorption_at_1_per_μm_eV": 2.23, "onset_above_band_gap_eV": 0.24, "onset_of_direct_absorption_at_10_per_μm_eV": 2.86, "direct_absorption_at_589_nm_per_μm": 0, "efficiency_of_an_ideal_solar_cell_0.5_μm_thick_by_direct_absorption_percent": 15.5}, "structure": {"cell": {"a": 4.02, "c": 4.311}, "sites": [["Er", "1a", 0, 0, 0], ["H", "1c", "1/3", "2/3", 0], ["Po", "1f", "2/3", "1/3", 0.5]], "relaxed_in": "r²SCAN", "starting_structure": "a calculated one, made by putting other elements into a structure from the Materials Project or the Crystallography Open Database, with its cell estimated from like compounds, by learned potentials and a fit to DFT's volumes"}, "ground_state": {"method": "r²SCAN", "program": "our DFT code", "energy_above_hull_meV_per_atom": 0, "magnetic_order_without_4f_moments": "none"}, "repeats": [{"of": "an absorption spectrum", "report": ["Where the record gives no value, any figure that this repeat has for it isn't a value either.", "Optical spectrum by independent particles, in VASP with r²SCAN, on the structure that r²SCAN relaxed in our DFT code, without excitons, local fields, phonons or spin–orbit coupling. It takes from our DFT code what the highest bands add to ε₁. VASP's own direct gap at our DFT code's k-point is 1.92 eV, against 1.92 in our DFT code. VASP's spectrum is moved to the first run's gaps in HSE06, which weren't repeated here.", "It gives: Kane energy of the transition across the least direct gap, 9.46 eV; photon energy at which absorption reaches 1 per μm, 2.28 eV; height of the onset of absorption above the band gap, 0.29 eV; absorption coefficient at 589 nm, 0.00 per μm; spread of the onset of absorption between polarisations, 0.15 eV; refractive index at 589 nm, 3.67; birefringence at 589 nm, 0.245; electronic permittivity by independent particles, 10.18; long-wave birefringence by independent particles, 0.215.", "What follows moves so much on a coarser k-mesh that VASP's result doesn't count as converged, and so it is set aside: limiting solar efficiency of a film 500 nm thick, 14.6% (13.9% on the coarser).", "A run of VASP's spectrum on a denser k-mesh didn't finish.", "The f projector that our DFT code uses for Er was set by agreement with VASP, so the two codes aren't wholly independent here."]}], "notes_on_the_results": {"notes": ["Every transition is moved up by 0.29 eV, which makes the least direct gap 2.20 eV, as in HSE06. The band gap in HSE06 is 1.98 eV, and without phonons nothing is absorbed between the two.", "The transition across r²SCAN's least direct gap, at A, is allowed: its Kane energy 2|p|²/m is 9.46 eV, as a mean over polarisations (14 across c and 0.00 along c). That is summed over the 2 transitions within about 0.03 eV of the lowest.", "Some polarisation reaches 1 per μm at 2.21 eV, and at 2.39 eV all of them do, a spread of 0.17 eV. By axis, it is first reached at 2.21 eV across c and 2.39 eV along c.", "Up to 9 eV, the mean ε₂, smoothed by 0.1 eV, has peaks of 18 at 3.3 eV, 21 at 4.4 eV and 6.0 at 8.0 eV.", "The mean index rises by 0.4856 from 656 to 486 nm, for an Abbe number of 5.6, which doesn't count, since the crystal absorbs at or near those wavelengths.", "Sunlight (AM1.5G) offers 14.9 mA/cm² above the band gap of 1.98 eV, of which a film 500 nm thick on a mirror, with no reflection at its front, absorbs 10.1 by direct transitions. With only the radiative loss of a perfect absorber with that gap, a film's efficiency would be 15.5%.", "Spin–orbit coupling, which is left out, narrows the least direct gap by an estimated 0.55 eV, and may move the onsets by as much. The absorption at 589 nm could then be much stronger. A solar cell's efficiency could be far from this one.", "The remaining notes are on the crystal's structure and ground state.", "The ground state's band edges weren't searched for again with spin–orbit coupling, so its gap with that may be too wide."]}, "run_times": {"this_property": ["Our DFT code, HSE06 single point with band energies (3 atoms, 6×6×6 k-mesh, bands at 2 k-points): 21 s on 16 vCPUs (AMD EPYC).", "Our DFT code, r²SCAN single point with independent-particle optics, 2 runs (3 atoms, 7×7×7 k-mesh): 9 s (1 k-point for the optics, 11 empty bands) and 49 s (18 empty bands, k·p interpolation between the k-points) on 4 vCPUs (Intel Xeon).", "Together these used 9.5 vCPU-minutes."]}}